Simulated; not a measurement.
{"formula": "Pd3Pt5", "space_group": "P4/mmm", "property": "optical response and colour of a metal", "method": {"name": "r²SCAN", "program": "dft", "known_error": "In our tests on 21 metals, its reflectance near 633 nm missed the measured one by 4 percentage points in the median, but by 19 to 28 in copper, TiN and AuAl₂, and in an earlier test by 38 in VN."}, "notes": ["The spectrum is that of independent particles, without local fields or spin–orbit coupling. The free electrons' damping isn't calculated, but taken as 0.1 eV. The transitions between bands are smeared by 0.1 eV, and their lifetimes, which would smooth peaks and dips, are left out.", "A reflectance is a flat surface's at normal incidence, and the colour is that of its mirror reflection in daylight. They and ε are means over polarisations. The film is free-standing and has that mean ε, and the sunlight is AM1.5G. The sphere is far smaller than the wavelength, and a value for a range is a mean over photon energy.", "These are the figures of the magnetic order that is given, and can change much with that order. The plasma energy and colour can be far off if the moments are false.", "The lowest plasmon is taken as the first energy at which ε₁ rises through zero with an ε₂ under 2, or under 5 if that zero is sharp."], "caution": "The crystal's structure or ground state is in some doubt; see the notes after the results.", "structure": {"cell": {"a": 2.771, "c": 15.78}, "sites": [["Pd", "1a", 0, 0, 0], ["Pd", "2h", 0.5, 0.5, 0.3753], ["Pt", "1b", 0, 0, 0.5], ["Pt", "2g", 0, 0, 0.2506], ["Pt", "2h", 0.5, 0.5, 0.1249]], "relaxed_in": "r²SCAN", "starting_structure": "a calculated one from the Alexandria database"}, "values": {"unscreened_plasma_energy_of_free_electrons_eV": 7.15, "least_unscreened_plasma_energy_over_polarisations_eV": 6.77, "polarisation_of_plasmon_and_onset": "none, as they are those of the mean ε", "lowest_plasmon_eV": null, "interband_onset_eV": null, "reflectance_percent": {"450 nm": 70, "550 nm": 76, "633 nm": 78, "650 nm": 79}, "permittivity_at_633_nm": {"ε1": -24, "ε2": 21}, "interband_ε2": {"0.5 eV": 101, "0.75 eV": 66, "1 eV": 47, "1.25 eV": 38, "1.5 eV": 31, "2 eV": 20, "3 eV": 11, "5 eV": 4.3}, "plasmonic_quality_−ε1/ε2_at_633_nm": 1.1, "colour_CIELAB": {"L*": 90, "a*": 0, "b*": 4, "C*": 4}, "sunlight_absorbed_by_an_opaque_piece_percent": 21, "daylight_through_a_10_nm_film_percent": 19, "width_of_hyperbolic_range_eV": 0.0, "absorption_of_a_small_sphere_in_water_um2_per_um3": {"400 to 700 nm": 12, "700 to 1350 nm": 2.1}, "mean_interband_ε2_from_800_to_2500_nm": 53}, "ground_state": {"method": "r²SCAN", "program": "dft", "energy_above_hull_meV_per_atom": 13, "magnetic_order": "ferromagnetic", "kind_of_order_is_decided_in_this_method": false}, "notes_on_the_results": {"notes": ["The free electrons' plasma energy is 7.15 eV (7.3 across c and 6.8 along c). The mean ε₁ first rises through zero at 6.93 eV, but with an ε₂ of 3.5 that is too damped to count as a plasmon. With such a loss a zero counts only if its width is under a fifth of its energy, and this one's width is more than that energy. The mean ε has no plasmon up to 24 eV.", "The mean ε₂ of the transitions between bands is already over 1 at 0.3 eV, the lowest energy that is looked at, so no onset is given.", "The absorption of a small sphere of it in water has no strong, clear peak between 0.5 and 5 eV, but rises to 122 μm² per μm³ by 5 eV. The sphere's plasmon needs ε₁ near −3.5 and a small ε₂.", "From 6.88 eV to 6.96 eV, ε₁ is negative for one polarisation and positive for another. But to count as hyperbolic it has to be larger in size than ε₂ in both, and no such range is 0.05 eV wide. Within that stretch it comes nearest at 6.92 eV, where ε is −0.02 + 3.5i across c and 0.03 + 3.3i along c.", "The remaining notes are on the crystal's structure and ground state.", "The crystal lies 13 meV per atom above another structure of this formula, one from Alexandria in space group R-3m.", "The magnetic order is undecided, since the lowest states are too close to rank with confidence. DFT often gives a metal weak moments that the real one lacks, so this one's may not be real.", "The ground state leaves out spin–orbit coupling, which is strong on Pt, and can change or remove the moments, and with them the order and any gap."]}, "run_times": {"this_property": ["r²SCAN single point with independent-particle optics (8 atoms, 784 k-points, 156 bands, k·p interpolation between the k-points, spin-polarised): 3.9 min on 4 vCPUs (AMD EPYC)."]}}